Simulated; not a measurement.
{"formula": "Ba2ScIrO6", "space_group": "Fm-3m", "property": "magnetic ground state among collinear orders", "method": {"name": "r²SCAN", "program": "dft", "known_error": "On oxides and halides that come out as metals without a U in our tests, it told rightly whether a magnet has a net moment or is an antiferromagnet in 25 of 44, and gave moments to 32 of 38 that have no magnetic order. Its competing phases and elements may have used one too. Put on one zero, their energies agreed within 0.13 meV per atom in nine of ten, but about one magnetic run in fifty ended in another state."}, "notes": ["The moments are spins alone, and a site's is that within a sphere whose radius is about 0.4 of its atom's shortest bond. That holds only a third to three quarters of a 4d or 5d ion's spin.", "The values with spin–orbit coupling rest on a further run, with no atom moved and the spins started along c. All the others leave it out.", "Without a U, r²SCAN can turn an insulating oxide or halide with moments into a metal.", "The magnetic orders were compared without spin–orbit coupling, which is strong on Ir, and can change which is lowest.", "r²SCAN can give a metal moments that are too large, or that the real one lacks, and can choose the wrong order."], "caution": "Some of these results are doubtful; see the notes after them.", "values": {"magnetic_order": "ferromagnetic", "kind_of_order_is_decided_in_this_method": true, "net_moment_μB_per_formula_unit": 2.0, "magnetisation_T": 0.17, "site_moments_μB": {"Ir": 0.82, "O": 0.13}, "spin_polarisation_at_fermi_level_percent": -100, "whole_band_gap_of_the_insulating_spin_eV": 3.02, "with_spin_orbit": {"sizes_of_spin_moments_μB": {"Ir": 0.71}, "net_spin_moment_μB_per_formula_unit": 1.72}, "without_it_on_the_same_k_points": {"sizes_of_spin_moments_μB": {"Ir": 0.82}, "net_spin_moment_μB_per_formula_unit": 2.0}, "list_of_orders": [{"order": "parallel spins", "energy_meV_per_magnetic_atom": 0}, {"order": "spins opposed in 1/4 of the Ir–Ir pairs at 5.76 Å", "energy_meV_per_magnetic_atom": 17.6}, {"order": "spins opposed in half of the Ir–Ir pairs at 5.76 Å", "energy_meV_per_magnetic_atom": 45}, {"order": "spins opposed in 2/3 of the Ir–Ir pairs at 5.76 Å", "energy_meV_per_magnetic_atom": 95}]}, "structure": {"cell": {"a": 8.145}, "sites": [["Ba", "8c", 0.25, 0.25, 0.25], ["Sc", "4a", 0, 0, 0], ["Ir", "4b", 0.5, 0.5, 0.5], ["O", "24e", 0.2577, 0, 0]], "relaxed_in": "r²SCAN", "starting_structure": "a calculated one from the Materials Project"}, "ground_state": {"method": "r²SCAN", "program": "dft", "energy_above_hull_meV_per_atom": 0}, "notes_on_the_results": {"notes": ["By their coarse meshes of k-points, the list's energies can be several meV off.", "The polarisation is averaged over about 0.1 eV, and is negative since it favours the minority spin.", "This is the lowest state found from nine collinear starts. The list's distances and energies, per Ir, are from rougher runs with fewer k-points, on the structure relaxed from parallel spins. With the two compared states relaxed and with the full k-points, the best other state of short period lies 39 meV per Ir higher. An order that turns over less often, as with two layers up and two down, lies closer to parallel spins, at +19.1 meV per Ir with the full k-points, but isn't counted as the best other state. The list leaves out the state without moments, which lies at +232.", "The Ir ions lie on a symmetry axis and, by a rough count from the net moment, may have their d level partly filled. Uniform strains that split it led to no clearly lower state, but no run started from a Jahn–Teller distortion that alternates from ion to ion. So r²SCAN could have missed a gap that needs such a distortion, or an order of the orbitals or charges.", "It is a half-metal, with its gap in the majority spin.", "By the formula's charges, its Ir has four 5d electrons, and in an octahedron spin–orbit coupling usually leaves such an ion with no moment (J = 0). So the real crystal may well have no moments on Ir, and no order of them. In our tests K₂OsBr₆ and Ba₂YIrO₆ kept their moments even with the coupling, though both are really non-magnetic (Warzanowski et al., doi:10.1103/PhysRevB.108.125120, 2023; and Hammerath et al., arXiv:1707.06027, 2017)."]}}